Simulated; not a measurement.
{"material": "amorphous Zn₀.₉Al₀.₁O₁.₀₅ on GaN", "family": "amorphous insulators on GaN and silicon carbide", "design": {"channel": "GaN", "host": "Zn", "guest": "Al", "share": 0.1, "nitrogen": 0}, "what": "one cell of amorphous Zn₀.₉Al₀.₁O₁.₀₅", "formula": "Al6Zn58O67", "method": "Quenched from the melt with the learned potential PET-MAD, which also gave the vibrations, and relaxed with its cell in r²SCAN (our DFT code). The gap with vibrations is from one snapshot, so its difference from the gap at rest is noisy. A gap is at Γ. It passes over one filled level for every 20 anions, and up to as many empty ones that are spread over fewer than ten atoms. The optical permittivity is from r²SCAN in VASP.", "check_against_measurements": {"summary": "Barriers for holes were compared with 18 photoemission values from three groups, mostly of simple oxides on GaN. A change of insulator within one group's values was 0.63 eV off, against 1.03 eV for predicting no change, but among the metal oxides alone it was hardly better than predicting no change. Barriers for electrons failed the same check (1.6 eV off, no better than no change), and oxynitrides, the interface's own dipole and the other properties are unchecked.", "properties": {"barrier for holes": {"bar": "missed, with an error in a change of 0.63 eV, where 0.5 was allowed and predicting no change gives 1.03", "least_change_taken_as_resolved": "0.65 eV"}}, "failed": {"barrier for electrons": "an error in a change of 1.63 eV, against a bar of 0.50 and 1.60 for predicting no change"}}, "known_limit": "Against 12 measured cases on GaN and SiC, ten of this method's conduction edges were within about 0.8 eV, as often high as low. MgO's was about 3 eV too low, and that of an oxide of Al and Ti 1.5 eV too high. So a change in the barrier for electrons between insulators was no better than predicting none.", "caveats": ["By our own rule, a cell is partly crystallised if its cations' strongest Bragg peak is over half a perfect crystal's. Glassy ones have 0.15 to 0.4 of it, and some lie between.", "The hybrid's gaps of these glasses can miss those of real films by about 2 eV either way. Silica's is 9.9 eV against a measured 8.9 (Afanas'ev and Stesmans, 2000), and MgO's barriers on GaN are 2.3 eV for holes and 0.1 for electrons, against a measured 1.2 and 2.8 (Supardan and colleagues, 2019)."], "quench_ps": 15.9, "partly_crystallised": false, "density_g_cm3": 5.05, "optical_permittivity_zz": 3.969, "gap_ev": {"r2scan": 1.458, "hse06": 2.68, "dielectric_dependent_pbe0": 3.422, "dielectric_dependent_pbe0_with_vibrations": 3.348}, "cations": {"Al": {"anions_around": 4.0, "median_bond_angstrom": 1.762}, "Zn": {"anions_around": 3.879, "median_bond_angstrom": 1.975}}, "largest_force_left_ev_angstrom": 0.05, "structure_from_learned_potential": {"lattice_angstrom": [[11.835, 0.0, 0.0], [0.0, 11.835, 0.0], [0.0, 0.0, 11.835]], "sites_fractional": [["Zn", 0.3362, 0.0288, 0.3123], ["Zn", 0.7353, 0.4606, 0.8174], ["Zn", 0.3468, 0.4346, 0.9561], ["Zn", 0.0625, 0.4024, 0.2628], ["O", 0.3896, 0.1514, 0.2109], ["O", 0.6259, 0.8351, 0.2696], ["Al", 0.9874, 0.8748, 0.3094], ["O", 0.9777, 0.6474, 0.5896], ["O", 0.2585, 0.6287, 0.2665], ["O", 0.7685, 0.1541, 0.4272], ["Zn", 0.997, 0.2557, 0.6638], ["Zn", 0.768, 0.8888, 0.7538], ["Zn", 0.2376, 0.6462, 0.8767], ["O", 0.6824, 0.4723, 0.2256], ["Zn", 0.1359, 0.9754, 0.0217], ["O", 0.8326, 0.2665, 0.6552], ["Zn", 0.8424, 0.9957, 0.0084], ["Zn", 0.8459, 0.6633, 0.7063], ["O", 0.0872, 0.9141, 0.6744], ["O", 0.8591, 0.4075, 0.4301], ["Zn", 0.0783, 0.7772, 0.5794], ["Zn", 0.7541, 0.7454, 0.2635], ["Zn", 0.7782, 0.2181, 0.8024], ["O", 0.5525, 0.2901, 0.3352], ["Zn", 0.3027, 0.1438, 0.8462], ["Zn", 0.3648, 0.8842, 0.1357], ["Zn", 0.1736, 0.7421, 0.1931], ["O", 0.9548, 0.5123, 0.2073], ["O", 0.2677, 0.297, 0.8995], ["O", 0.6075, 0.6651, 0.0137], ["Zn", 0.832, 0.4098, 0.2575], ["Zn", 0.5879, 0.7826, 0.6519], ["O", 0.864, 0.2722, 0.175], ["O", 0.3917, 0.5926, 0.8666], ["Zn", 0.7278, 0.1772, 0.1443], ["O", 0.0378, 0.1345, 0.7608], ["O", 0.3616, 0.5166, 0.4666], ["O", 0.3301, 0.8801, 0.72], ["O", 0.6255, 0.0728, 0.2451], ["Zn", 0.8784, 0.3245, 0.0159], ["O", 0.608, 0.159, 0.5965], ["O", 0.8061, 0.6856, 0.1213], ["O", 0.1463, 0.5246, 0.7927], ["O", 0.6379, 0.442, 0.5152], ["O", 0.2242, 0.532, 0.0085], ["Zn", 0.4665, 0.1278, 0.0534], ["Zn", 0.6816, 0.5387, 0.3777], ["Zn", 0.0322, 0.5182, 0.6789], ["O", 0.2166, 0.8589, 0.0971], ["O", 0.8538, 0.4996, 0.7118], ["Zn", 0.9744, 0.1321, 0.181], ["Zn", 0.8111, 0.7835, 0.4819], ["Zn", 0.544, 0.0224, 0.5379], ["O", 0.0957, 0.4945, 0.4097], ["Al", 0.5168, 0.1539, 0.2995], ["Al", 0.9966, 0.0308, 0.6623], ["Zn", 0.7748, 0.118, 0.5889], ["O", 0.3773, 0.1348, 0.6792], ["O", 0.3968, 0.4314, 0.2212], ["Zn", 0.6242, 0.9341, 0.1477], ["O", 0.1076, 0.3681, 0.6329], ["Zn", 0.7077, 0.5507, 0.0839], ["O", 0.8294, 0.0466, 0.1628], ["O", 0.0652, 0.8375, 0.4269], ["O", 0.5861, 0.2402, 0.0895], ["Al", 0.9489, 0.6451, 0.1381], ["Zn", 0.357, 0.3759, 0.5388], ["O", 0.0344, 0.0106, 0.2745], ["O", 0.4797, 0.6621, 0.6372], ["O", 0.1885, 0.3469, 0.1763], ["Zn", 0.2189, 0.598, 0.4321], ["Zn", 0.2273, 0.8606, 0.4163], ["O", 0.0475, 0.2562, 0.354], ["Zn", 0.324, 0.1312, 0.5261], ["Zn", 0.0851, 0.0904, 0.4064], ["O", 0.2167, 0.0119, 0.8772], ["O", 0.5939, 0.9134, 0.7618], ["O", 0.8377, 0.7641, 0.8411], ["O", 0.15, 0.7746, 0.8462], ["O", 0.754, 0.4275, 0.9792], ["Zn", 0.7881, 0.4152, 0.5845], ["Zn", 0.5082, 0.2338, 0.7236], ["O", 0.9972, 0.1208, 0.5408], ["Zn", 0.9971, 0.7823, 0.9107], ["O", 0.3916, 0.38, 0.6945], ["Zn", 0.7382, 0.7545, 0.9747], ["Zn", 0.3664, 0.7749, 0.6057], ["O", 0.8373, 0.1648, 0.9391], ["Zn", 0.4404, 0.9927, 0.7434], ["Zn", 0.946, 0.5598, 0.4352], ["Zn", 0.1305, 0.3421, 0.4721], ["O", 0.0836, 0.1342, 0.0555], ["Zn", 0.0668, 0.5068, 0.945], ["O", 0.3591, 0.8649, 0.3038], ["O", 0.7489, 0.771, 0.6245], ["Zn", 0.4161, 0.5647, 0.3102], ["Al", 0.5284, 0.5788, 0.9278], ["O", 0.7005, 0.9159, 0.9979], ["Zn", 0.5157, 0.5583, 0.5191], ["Zn", 0.6319, 0.2744, 0.473], ["Zn", 0.902, 0.2429, 0.4223], ["O", 0.5425, 0.64, 0.3755], ["O", 0.4562, 0.089, 0.4187], ["O", 0.0211, 0.3542, 0.9519], ["Zn", 0.2546, 0.5015, 0.1605], ["Zn", 0.314, 0.2948, 0.2748], ["Zn", 0.4599, 0.5255, 0.7282], ["O", 0.6365, 0.3004, 0.802], ["Zn", 0.0022, 0.1228, 0.9126], ["O", 0.2318, 0.0276, 0.4389], ["O", 0.8093, 0.6451, 0.3896], ["O", 0.8485, 0.0049, 0.6785], ["O", 0.4813, 0.9597, 0.0645], ["O", 0.5021, 0.4491, 0.0028], ["Zn", 0.5634, 0.9598, 0.9173], ["O", 0.4694, 0.1068, 0.8848], ["O", 0.8432, 0.8795, 0.3555], ["O", 0.5073, 0.8683, 0.5284], ["Al", 0.1961, 0.8994, 0.7815], ["O", 0.9836, 0.9422, 0.953], ["O", 0.2823, 0.2734, 0.4414], ["Zn", 0.6084, 0.3317, 0.9577], ["Zn", 0.2246, 0.3823, 0.7592], ["Zn", 0.7693, 0.0239, 0.3203], ["O", 0.2359, 0.7328, 0.5236], ["O", 0.0107, 0.7592, 0.2145], ["Zn", 0.5063, 0.8068, 0.3718], ["Zn", 0.1491, 0.2834, 0.027], ["O", 0.6056, 0.5522, 0.8034], ["O", 0.0045, 0.6444, 0.002], ["Zn", 0.5485, 0.3787, 0.1896]]}, "structure_after_r2scan": {"lattice_angstrom": [[11.969, 0.242, 0.034], [0.242, 11.583, -0.102], [0.034, -0.102, 11.927]], "sites_fractional": [["Zn", 0.337, 0.0289, 0.3134], ["Zn", 0.7444, 0.4679, 0.821], ["Zn", 0.3515, 0.4359, 0.9573], ["Zn", 0.0622, 0.4006, 0.264], ["O", 0.3916, 0.1505, 0.2133], ["O", 0.6338, 0.8436, 0.2839], ["Al", 0.9885, 0.8738, 0.3086], ["O", 0.9794, 0.6515, 0.5896], ["O", 0.2541, 0.63, 0.2677], ["O", 0.7699, 0.162, 0.425], ["Zn", 0.992, 0.2647, 0.6656], ["Zn", 0.7626, 0.895, 0.7532], ["Zn", 0.2381, 0.6483, 0.8784], ["O", 0.6814, 0.4707, 0.2254], ["Zn", 0.137, 0.9709, 0.0207], ["O", 0.8289, 0.2712, 0.6566], ["Zn", 0.8408, 0.9978, 0.0087], ["Zn", 0.8501, 0.6693, 0.7051], ["O", 0.0845, 0.9156, 0.6716], ["O", 0.8613, 0.4106, 0.4313], ["Zn", 0.0806, 0.7789, 0.573], ["Zn", 0.7612, 0.7478, 0.2656], ["Zn", 0.7799, 0.2136, 0.8015], ["O", 0.5428, 0.2946, 0.339], ["Zn", 0.3043, 0.1407, 0.8517], ["Zn", 0.366, 0.8757, 0.1359], ["Zn", 0.1675, 0.7411, 0.1876], ["O", 0.9537, 0.5109, 0.2049], ["O", 0.2702, 0.3001, 0.9003], ["O", 0.607, 0.6703, 0.011], ["Zn", 0.8337, 0.4115, 0.2592], ["Zn", 0.5876, 0.7754, 0.6551], ["O", 0.863, 0.2712, 0.1732], ["O", 0.3931, 0.5965, 0.8671], ["Zn", 0.7288, 0.1778, 0.1458], ["O", 0.0255, 0.1388, 0.7605], ["O", 0.3616, 0.5144, 0.4615], ["O", 0.3261, 0.8808, 0.7221], ["O", 0.6279, 0.0779, 0.2456], ["Zn", 0.8804, 0.3223, 0.0161], ["O", 0.6077, 0.1605, 0.5893], ["O", 0.8031, 0.6851, 0.1209], ["O", 0.1485, 0.5262, 0.792], ["O", 0.6408, 0.4457, 0.5125], ["O", 0.2239, 0.5355, 0.0078], ["Zn", 0.468, 0.1259, 0.0592], ["Zn", 0.6807, 0.5432, 0.3763], ["Zn", 0.0378, 0.5222, 0.6778], ["O", 0.2215, 0.8518, 0.0925], ["O", 0.857, 0.5026, 0.7114], ["Zn", 0.9749, 0.1296, 0.181], ["Zn", 0.8069, 0.7898, 0.4837], ["Zn", 0.5435, 0.0221, 0.5388], ["O", 0.0953, 0.4952, 0.4097], ["Al", 0.5146, 0.1545, 0.3034], ["Al", 0.9895, 0.0341, 0.6615], ["Zn", 0.7726, 0.1237, 0.585], ["O", 0.3822, 0.1321, 0.6792], ["O", 0.3952, 0.4314, 0.2155], ["Zn", 0.6252, 0.9313, 0.1532], ["O", 0.1091, 0.3652, 0.6335], ["Zn", 0.7029, 0.552, 0.0866], ["O", 0.8335, 0.0432, 0.1658], ["O", 0.0731, 0.8262, 0.4169], ["O", 0.5873, 0.2388, 0.087], ["Al", 0.9461, 0.643, 0.133], ["Zn", 0.3595, 0.3731, 0.5346], ["O", 0.0378, 0.0086, 0.2758], ["O", 0.4809, 0.6582, 0.6374], ["O", 0.1895, 0.347, 0.1764], ["Zn", 0.2158, 0.5971, 0.4309], ["Zn", 0.2318, 0.8532, 0.4099], ["O", 0.0488, 0.2549, 0.3547], ["Zn", 0.3245, 0.1264, 0.5285], ["Zn", 0.0872, 0.0879, 0.4079], ["O", 0.2066, 0.0177, 0.8746], ["O", 0.5915, 0.9064, 0.7687], ["O", 0.8367, 0.769, 0.8408], ["O", 0.1471, 0.7776, 0.8449], ["O", 0.7536, 0.4272, 0.9772], ["Zn", 0.7868, 0.4221, 0.5847], ["Zn", 0.5093, 0.2344, 0.717], ["O", 0.9927, 0.1218, 0.5395], ["Zn", 0.9951, 0.7826, 0.9085], ["O", 0.3928, 0.3795, 0.6899], ["Zn", 0.7396, 0.754, 0.9735], ["Zn", 0.3659, 0.7739, 0.6065], ["O", 0.8385, 0.1643, 0.9393], ["Zn", 0.4404, 0.9866, 0.7465], ["Zn", 0.9452, 0.5613, 0.4375], ["Zn", 0.1299, 0.3399, 0.4727], ["O", 0.085, 0.1338, 0.0581], ["Zn", 0.0708, 0.5036, 0.9406], ["O", 0.3623, 0.8608, 0.302], ["O", 0.7463, 0.774, 0.6244], ["Zn", 0.4117, 0.5668, 0.3071], ["Al", 0.5287, 0.5818, 0.9271], ["O", 0.7011, 0.9191, 0.0035], ["Zn", 0.5103, 0.5567, 0.513], ["Zn", 0.6363, 0.2783, 0.4664], ["Zn", 0.9059, 0.2423, 0.4261], ["O", 0.537, 0.6393, 0.3715], ["O", 0.4562, 0.0852, 0.418], ["O", 0.0215, 0.3515, 0.9523], ["Zn", 0.2516, 0.5017, 0.1587], ["Zn", 0.3147, 0.2987, 0.2763], ["Zn", 0.4634, 0.5229, 0.729], ["O", 0.6328, 0.2877, 0.803], ["Zn", 0.0067, 0.122, 0.9138], ["O", 0.2341, 0.024, 0.4402], ["O", 0.8065, 0.6467, 0.3922], ["O", 0.8436, 0.0087, 0.6781], ["O", 0.4828, 0.951, 0.0726], ["O", 0.5041, 0.4528, 0.0027], ["Zn", 0.5609, 0.9514, 0.9249], ["O", 0.4618, 0.0964, 0.8943], ["O", 0.8489, 0.8825, 0.3621], ["O", 0.5064, 0.8668, 0.534], ["Al", 0.1908, 0.9019, 0.779], ["O", 0.9845, 0.9442, 0.9553], ["O", 0.2819, 0.2712, 0.4406], ["Zn", 0.6116, 0.3294, 0.9558], ["Zn", 0.2291, 0.38, 0.7572], ["Zn", 0.7687, 0.0258, 0.3198], ["O", 0.2388, 0.7317, 0.5252], ["O", 0.0063, 0.7591, 0.2071], ["Zn", 0.5086, 0.8097, 0.3748], ["Zn", 0.1506, 0.2823, 0.0281], ["O", 0.6063, 0.55, 0.8035], ["O", 0.9982, 0.6425, 0.997], ["Zn", 0.5492, 0.3781, 0.1904]]}, "run_times": ["r²SCAN and HSE06 on the channel's crystal in our DFT code (4 atoms): 11 s on 16 vCPUs (Intel Xeon).", "melt, quench and vibrations of the glass with PET-MAD, 6 runs (131 atoms): 2,830 to 7,394 s each on 4 vCPUs (AMD EPYC).", "r²SCAN relaxation of the glass in our DFT code, 6 runs (131 atoms): 247 to 919 s each on 16 vCPUs (AMD EPYC).", "levels of the glass in our DFT code, once with HSE06 and twice with dielectric-dependent PBE0, 6 runs (131 atoms): 426 to 666 s each on 16 vCPUs (AMD EPYC).", "melt and quench of the insulator on the channel with PET-MAD, 10 runs (331 atoms): 1,377 to 3,104 s each on 16 vCPUs (AMD EPYC).", "r²SCAN relaxation of the stack in our DFT code, 10 runs (421 atoms): 459 to 1,028 s each on 16 vCPUs (AMD EPYC, Intel Xeon)."]}